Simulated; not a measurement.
{"formula": "CsAlThTe4", "space_group": "P2_1/m", "property": "orbital make-up of the electronic states", "method": {"name": "r²SCAN+rVV10, with Löwdin's projections of the states", "program": "our DFT code", "known_error": "In our tests on 61 crystals, our DFT code and VASP agreed within 0.05 eV on a centre and 1 point on a share nine times in ten, but another choice of orbitals often changes a share by 10 to 60% of itself, and typically moves a centre by 0.1 eV, or by 0.3 for an early metal's d and 0.7 for a metal's p."}, "notes": ["Our DFT code projects the states on free atoms' orbitals, made orthogonal by Löwdin's method, and our own script averages over energy, so counts and shares are approximate.", "A shell's centre is the mean energy of the middle 80% of its filled states, over all its element's atoms, and its marks are the means around their 10% and 90% points. Its count includes its share of the bonds, so a formally empty shell has one too.", "Energies are from the valence-band top, and states are counted down to −12 eV, or −17 for Cs 5p, Al 3p, Th 6d, Te 5s and Te 5p. A shell may have gaps between its marks, so its centre is a mean and needn't be a level. Weight in a distant band can pull a mark far out, and the centre too.", "The shares of the highest filled and the lowest empty state are means over any states that are degenerate with them. Those within 0.3 eV can differ, since a flatter band nearby can outweigh that state.", "In reality the 5f states of Th are much changed by spin–orbit coupling and by correlation, which are left out, so their figures are only a rough guide.", "The rest of the states lies in shells that aren't named, such as most elements' outer s, or in no orbital, as between the atoms. Most metals' empty p shells aren't projected on, so their neighbours' counts and shares take in part of that weight.", "The empty d shell of Cs isn't projected on, so the other atoms' shares take in part of that weight.", "The d shell of Th is wide enough to take in part of the neighbours' states, so its weight in the filled states can be too high.", "The f shell of Th is empty in the free atom, so its count is mixed in from other states, and its weight in the filled states depends much on the projection.", "r²SCAN puts the empty f levels of Th too low, so their share of the lowest empty states can be too high.", "These states are calculated without spin–orbit coupling, which would split Cs 5p, Te 5p, Th 5f and Th 6d.", "The remaining notes are on the crystal's structure and ground state.", "The gap in r²SCAN+rVV10 is typically 20 to 30% too narrow, by our tests.", "With spin–orbit coupling a gap in r²SCAN+rVV10 is usually too narrow, so it needn't be nearer the real one than the gap without."], "structure": {"cell": {"a": 7.185, "b": 7.588, "c": 10.325, "beta": 110.26}, "sites": [["Cs", "2e", 0.229, 0.25, 0.0513], ["Al", "2e", 0.7813, 0.25, 0.669], ["Th", "2e", 0.2318, 0.25, 0.5546], ["Te", "2e", 0.5523, 0.25, 0.4136], ["Te", "2e", 0.59, 0.25, 0.8387], ["Te", "4f", 0.0297, 0.5135, 0.7065]], "relaxed_in": "r²SCAN+rVV10", "starting_structure": "a calculated one from the Alexandria database"}, "values": {"filled_shells": {"Cs 5p": {"electrons_per_atom": 6.0, "centre_eV": -8.69, "lower_mark_eV": -8.8, "upper_mark_eV": -8.6}, "Al 3p": {"electrons_per_atom": 1.9, "centre_eV": null, "lower_mark_eV": null, "upper_mark_eV": -1.8}, "Th 6d": {"electrons_per_atom": 2.3, "centre_eV": null, "lower_mark_eV": null, "upper_mark_eV": -1.2}, "Th 5f": {"electrons_per_atom": 0.6, "centre_eV": -1.45, "lower_mark_eV": -4.2, "upper_mark_eV": -0.7}, "Te 5s": {"electrons_per_atom": 1.7, "centre_eV": -10.67, "lower_mark_eV": -11.4, "upper_mark_eV": -7.5}, "Te 5p": {"electrons_per_atom": 4.5, "centre_eV": -2.06, "lower_mark_eV": -4.0, "upper_mark_eV": -0.8}}, "shares_within_0.3_eV_of_the_valence_band_top_percent": {"Te 5p": 90, "Th 6d": 4, "Th 5f": 3, "Te 5s": 1, "the rest": 2}, "shares_within_0.3_eV_of_the_conduction_band_bottom_percent": {"Th 6d": 61, "Th 5f": 13, "Te 5p": 9, "Al 3p": 3, "Te 5s": 1, "the rest": 13}, "shares_of_the_highest_filled_state_percent": {"Te 5p": 90, "Th 6d": 7, "the rest": 1}, "shares_of_the_lowest_empty_state_percent": {"Th 6d": 66, "Te 5p": 10, "Th 5f": 3, "Al 3p": 3, "Te 5s": 1, "the rest": 16}}, "ground_state": {"method": "r²SCAN+rVV10", "program": "our DFT code", "energy_above_hull_meV_per_atom": 17, "magnetic_order": "none"}, "notes_on_the_results": {"notes": ["Part of Al 3p lies far down, among the s bands, which pull its lower mark down to −10.7 eV, and can pull its centre too, which comes out at −5.09 eV, so neither is given as a value.", "Part of Th 6d lies far down, among the s bands, which pull its lower mark down to −9.4 eV, and can pull its centre too, which comes out at −2.99 eV, so neither is given as a value.", "The highest energy at which Cs 5p holds most of the states is −8.59 eV, and the next band begins 3.15 eV above that."]}, "run_times": {"this_property": ["Our DFT code, r²SCAN+rVV10 single point with density of states (14 atoms, 48 k-points, 432-point k-mesh for the density of states): 1.8 min on 16 vCPUs (Intel Xeon)."]}}